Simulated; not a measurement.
{"formula": "Ba3MgSb2O9", "space_group": "P6_3/mmc", "property": "point defect", "of": {"defect": "Al on Mg's site"}, "method": {"name": "HSE06 supercell at one k-point, with the atoms held where r²SCAN left them after a search in PBEsol, and corrected for its size", "program": "VASP 6.6.1, with our DFT code for the band gap and the permittivities, and pydefect 0.10.1 for the correction"}, "notes": ["Charges from +1 to −1 were calculated, in a supercell of 90 atoms whose images lie 10.1 Å apart. There, at one mean-value k-point, away from Γ, VASP relaxed eight defect structures with PBEsol, and then, with r²SCAN, the best at each charge that the defect held. A relaxation stops, often at its first step in the second functional, once it is predicted to gain under 4 meV more in the first or 8 meV in the second, and that gain is counted. One that runs out of steps may have up to 50 meV left. The size correction (after Kumagai and Oba) uses a static permittivity of 16 to 20 by axis.", "VASP then ran HSE06 on three of the defect's structures and on the perfect cell, with the atoms held. Those are the states that were stable in r²SCAN or might become so, and the hybrid hasn't tested any other charge. The valence-band top is the perfect cell's highest level, moved by r²SCAN's step from its k-point to the true top, and the gap of 4.8 eV is HSE06's by our DFT code. These values leave out spin–orbit coupling, which hardly changes the ground state's gap.", "Only the nearest neighbours are listed, so longer bonds may be left out.", "The remaining notes are on the crystal's structure and ground state.", "The gap in r²SCAN is typically 20 to 30% too narrow, by our tests."], "caution": "Some of these results are doubtful; see the notes after them.", "values": {"host_band_gap_eV": 4.82, "stable_charges": null, "transition_levels": [{"charges": "+1/-1", "above_valence_band_eV": null, "below_conduction_band_eV": null}]}, "structure": {"cell": {"a": 5.859, "c": 14.459}, "sites": [["Ba", "2b", 0, 0, 0.25], ["Ba", "4f", "1/3", "2/3", 0.0891], ["Mg", "2a", 0, 0, 0], ["Sb", "4f", "1/3", "2/3", 0.6512], ["O", "6h", 0.5185, 0.037, 0.25], ["O", "12k", 0.1692, 0.3384, 0.5837]], "relaxed_in": "r²SCAN", "starting_structure": "a measured one from the Crystallography Open Database"}, "ground_state": {"method": "r²SCAN", "program": "our DFT code", "energy_above_hull_meV_per_atom": 0, "magnetic_order": "none"}, "notes_on_the_results": {"notes": ["As the Fermi level rises through the gap, the defect's charge seems to go from +1 to −1. (+1/−1) isn't settled: at a charge of 0, the study in r²SCAN, with self-interaction taken out, traps its electron, and the hybrid binds it less than that study does, and by under 0.6 eV if at all, on a structure from that study. Whatever that state's energy, the charges +1 and −1 cross 4.11 eV above the valence-band top and 0.70 eV below the conduction-band bottom, so the donor level is at least that deep. The charge of −1 may not be stable at all, since the state at a charge of 0 may lie lower.", "Counting from the valence-band top, the study from r²SCAN's energies, in the same gap, has (+1/0) at 3.99 eV; (0/−1) unsettled at 4.29 eV. That study's energy at a charge of 0 isn't plain r²SCAN's, whose self-interaction tends to spread a carrier. The trapped electron's energy is taken from its orbital, as calculated in the same structure without that carrier. Not all of that study's levels are settled.", "At a charge of +1, it has 6 O at 1.99 Å, where Mg had 6 O at 2.10 Å. At a charge of −1, it has 6 O at 1.81 to 2.04 Å, where Mg had 6 O at 2.10 Å.", "With self-interaction taken out, the study in r²SCAN traps an electron 0.82 eV from the conduction-band bottom, at a charge of 0. Methods can differ by half an eV or more on such a carrier, even on one structure.", "At a charge of −1 the extra electrons spread widely from each of the search's usual starting structures that settled in PBEsol, whose conduction band lies too low. So two distorted starting structures were relaxed again at a k-point where that band lies 0.62 eV higher. The lowest structure that kept those electrons localised was relaxed in r²SCAN at the usual k-point, and kept them there too.", "These further numbers aren't settled. A state at a charge of 0 isn't counted, since a carrier is bound less than in r²SCAN with its self-interaction taken out. If it is counted, then by HSE06's own states, at +1, 0 and −1, the metastable (+1/0) lies 0.24 eV below the conduction-band bottom.", "HSE06 often makes so wide a gap too narrow, by a few tenths of an eV or, in the widest, by over 2 eV, so levels may lie further from one edge or both than is given, and one just inside the true gap may be missed."], "on_the_method": {"known_error": "Twenty donors' levels were 0.13 eV from measured ones on average, but the eight deeper than 0.1 eV were 0.3 off and the worst 1.2."}}, "run_times": {"this_property": ["Our DFT code, HSE06 single point with band energies (30 atoms, 32 k-points, bands at 1 k-point): 1.9 min on 16 vCPUs (AMD EPYC).", "Our DFT code, r²SCAN single point with band energies (30 atoms, 50 k-points, bands at 4 k-points): 24 s on 4 vCPUs (AMD EPYC).", "Our DFT code, r²SCAN DFPT Γ-point phonons, permittivity and Born charges with their ground state (30 atoms, 32 k-points, further k-points of its own for the field's response): 2.5 min on 16 vCPUs (Intel Xeon).", "pydefect, finite-size charge corrections, 13 runs: 2 to 6 s each on 4 vCPUs, summing to 37 s.", "Its runs, timed or not, include those on the perfect crystal, and the semilocal search for the defect's structures."]}}